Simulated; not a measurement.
{"formula": "Li2FeCl4", "space_group": "Imma", "property": "altermagnetism and spin splitting", "method": {"name": "r²SCAN+U (U = 2.5 eV on Fe)", "program": "dft", "known_error": "Its classing of a given order agreed with a second analysis for all 137 antiferromagnets in our tests, so it is as sure as the calculated order and structure."}, "notes": ["The remaining notes are on the crystal's structure and ground state.", "In our tests on five chlorides and bromides, the gap in r²SCAN with a U was up to 1.5 eV too narrow.", "r²SCAN+U can choose the wrong magnetic order, or give one to a crystal that really has none."], "structure": {"cell": {"a": 7.353, "b": 7.448, "c": 10.241}, "sites": [["Li", "4c", 0.25, 0.25, 0.25], ["Li", "4e", 0, 0.25, 0.6358], ["Fe", "4a", 0, 0, 0], ["Cl", "8h", 0, 0.0142, 0.2373], ["Cl", "8i", 0.2346, 0.25, 0.0004]], "relaxed_in": "r²SCAN+U (U = 2.5 eV on Fe)", "starting_structure": "a calculated one from the Materials Project"}, "values": {"is_altermagnet": false, "largest_spin_moment_within_a_sphere_μB": 3.61, "best_other_order_less_best_altermagnet_meV_per_magnetic_atom": -4.4}, "ground_state": {"method": "r²SCAN+U", "program": "dft", "energy_above_hull_meV_per_atom": 0, "magnetic_order": "antiferromagnetic"}, "notes_on_the_results": {"notes": ["In the calculated order, spins are parallel out to 3.72 Å, and opposed in all of the Fe–Fe pairs at 6.30 Å and in all at 7.32 Å. The real crystal's pattern can be another.", "It isn't an altermagnet, since a translation takes one spin's atoms to the other's, which makes the two spins' bands the same at every k-point. Of the orders that were searched, the best altermagnet lies 4.4 meV per Fe higher. That compares the best order of each sort on the structure and k-points of the search's rougher runs, and so leaves out what each gains by relaxing."]}}